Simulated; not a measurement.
{"formula": "La3CoBi", "space_group": "I4/mcm", "property": "electric field gradients and quadrupole couplings", "method": {"name": "r²SCAN+rVV10", "program": "dft", "known_error": "In our tests on 74 crystals, 83 quadrupole couplings of various elements lay typically 10% from the measured ones, and within 25% four times in five, though small ones can be far off."}, "notes": ["The gradients are for atoms at rest. Vzz is the tensor's principal value of largest size. A coupling is the size of eQVzz/h, for the isotope's tabulated quadrupole moment Q (Stone, IAEA, INDC(NDS)-0833, 2021, and for Bi arXiv:2503.19488). A site's number counts its element's sites in the structure's order. The gradients are calculated with harder PAW data than usual, which can change the gradients at elements other than Bi by about a tenth.", "Spin–orbit coupling is left out, which can move the gradients at and beside Bi. In our tests it moved some heavy elements' by next to nothing, and Bi's in Bi₂Se₃ by over half.", "The remaining notes are on the crystal's structure and ground state.", "r²SCAN puts the magnetic metals Cr, Fe and Co too low in energy beside many of their compounds, so one that has been made can seem unstable, most of all where that element is among its competing phases."], "caution": "Some of these results are doubtful; see the notes after them.", "values": {"sites": {"La1": {"Vzz_1e21_V_per_m2": 13.0, "asymmetry": 0.0, "isotope": "139La", "quadrupole_coupling_size_MHz": 64.6, "highest_NQR_line_MHz": 13.8}, "La2": {"Vzz_1e21_V_per_m2": 3.44, "asymmetry": 0.69, "isotope": "139La", "quadrupole_coupling_size_MHz": 17.2, "highest_NQR_line_MHz": 3.49}, "Co": {"Vzz_1e21_V_per_m2": -9.87, "asymmetry": 0.8, "isotope": "59Co", "quadrupole_coupling_size_MHz": 100, "highest_NQR_line_MHz": 20.0}, "Bi": {"Vzz_1e21_V_per_m2": -2.51, "asymmetry": 0.0, "Vzz_axis": "along c", "isotope": "209Bi", "quadrupole_coupling_size_MHz": 25.6, "highest_NQR_line_MHz": 4.27}}}, "structure": {"cell": {"a": 7.534, "c": 10.483}, "sites": [["La", "4b", 0, 0.5, 0.25], ["La", "8h", 0.2315, 0.7315, 0], ["Co", "4d", 0, 0.5, 0], ["Bi", "4a", 0, 0, 0.25]], "relaxed_in": "r²SCAN+rVV10", "starting_structure": "a calculated one from the Open Quantum Materials Database"}, "ground_state": {"method": "r²SCAN+rVV10", "program": "dft", "energy_above_hull_meV_per_atom": 53, "magnetic_order": "none"}, "notes_on_the_results": {"notes": ["At Bi, a coarser mesh of k-points changes the gradient by 5%.", "By Löwdin's projections, Bi's p orbital along the axis of Vzz holds 1.28 electrons, and the two across it 1.27 each on average. These counts move charge from anions to cations, so they compare only between sites with like neighbours, and to about 0.03 electron. In our tests an imbalance of under 0.2 electron followed the gradient poorly.", "At La1, La2 and Co, a coarser mesh of k-points may change the gradient by up to a quarter, or by 0.04 × 10²¹ V/m² where it is small.", "The remaining notes are on the crystal's structure and ground state.", "Another structure of this formula, one built by analogy with a form of La₃CoSb, in space group Pnma, lies 52 meV per atom below the crystal."]}, "run_times": {"this_property": ["r²SCAN+rVV10 single point with electric field gradients, 2 runs (10 atoms, 800 eV cutoff): 64 s (9×9×9 k-mesh) and 1.8 min (11×11×11 k-mesh) on 16 vCPUs (Intel Xeon).", "r²SCAN+rVV10 single point (10 atoms, 7×7×7 k-mesh): 24 s on 4 vCPUs (AMD EPYC).", "Together these used 47 vCPU-minutes."]}}